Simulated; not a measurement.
{"formula": "LuNiAl2", "space_group": "Cmcm", "property": "phonon spectrum", "method": {"name": "harmonic phonons by finite displacements in r²SCAN", "program": "The DFT code for the forces and phonopy 4.13 for the interpolation, with our own scripts for the force constants and sums", "known_error": "In our tests on crystals that r²SCAN makes metals without moments, the entropy at 298 K was typically 2% from the measured one and at worst 13% too low (13 crystals), the highest optical frequency at Γ, without any longitudinal shift, typically 4% and at worst 14% (14), and the zone's boundary wasn't tested."}, "notes": ["The force constants are from frozen waves at 14 distinct wavevectors, on a superlattice that is at least 13 Å across.", "The electrons are smeared by 0.15 eV, which weakens any anomaly that comes from the Fermi surface.", "The sums over the modes are given whether or not the crystal survives to each temperature, and leave out anharmonicity, thermal expansion and the electrons' part.", "The k-points can move a metal's low modes far: in our tests a denser mesh raised one by half in one metal, and made a large imaginary one real in another.", "An instability that the Fermi surface causes between the calculated wavevectors could be missed, as could a weak one to a uniform strain.", "The Debye temperature is that of a Debye spectrum with the same mean frequency, and can lie far from the usual one, which rests on the sound waves.", "The dispersion's lines are in the reciprocal axes of the conventional cell, and run from Γ up to the wave that doubles the primitive cell. A point with * is interpolated, which is least sure for the lowest branches, and can make a real mode imaginary.", "Wavevectors q are in the reciprocal axes of the conventional cell. After ≡ comes the shortest equivalent one."], "values": {"has_imaginary_modes": false, "highest_frequency_cm-1": 375, "optical_frequencies_at_gamma_cm-1": [101, 101, 108, 125, 143, 169, 178, 180, 199, 228, 250, 256, 267, 269, 292, 296, 300, 305, 324, 358, 371], "frequencies_at_zone_boundary_cm-1": {"q = (0, 0, 1/2)": [71, 71, 84, 84, 93, 93, 150, 150, 159, 159, 177, 177, 240, 240, 270, 270, 275, 275, 291, 291, 317, 317, 366, 366], "q = (1, 0, 0) ≡ (0, 1, 0)": [78, 80, 84, 86, 96, 115, 121, 141, 161, 171, 172, 195, 221, 226, 261, 263, 267, 289, 295, 297, 303, 318, 364, 367], "q = (1/2, 1/2, 0)": [78, 87, 88, 91, 106, 110, 155, 161, 168, 176, 204, 206, 226, 228, 245, 251, 270, 275, 300, 312, 312, 316, 372, 373], "q = (1, 0, 1/2) ≡ (0, 1, 1/2)": [79, 79, 90, 90, 108, 108, 149, 149, 152, 152, 180, 180, 226, 226, 268, 268, 277, 277, 291, 291, 311, 311, 370, 370], "q = (1/2, 1/2, 1/2)": [80, 80, 91, 91, 103, 103, 163, 163, 166, 166, 207, 207, 236, 236, 241, 241, 283, 283, 298, 298, 316, 316, 371, 371]}, "dispersion_cm-1": {"(ζ, 0, 0)": {"ζ = 0": [0, 0, 0, 101, 101, 108, 125, 143, 169, 178, 180, 199, 228, 250, 256, 267, 269, 292, 296, 300, 305, 324, 358, 371], "ζ = 1/4*": [60, 73, 82, 95, 100, 101, 129, 161, 164, 183, 189, 197, 223, 246, 250, 256, 267, 285, 294, 302, 313, 323, 367, 372], "ζ = 1/2": [84, 87, 88, 91, 96, 105, 165, 165, 165, 166, 200, 210, 226, 230, 242, 251, 271, 274, 299, 313, 313, 314, 372, 374], "ζ = 3/4*": [70, 81, 90, 90, 105, 108, 134, 165, 169, 171, 189, 192, 213, 232, 250, 258, 267, 286, 299, 302, 311, 311, 367, 373], "ζ = 1": [78, 80, 84, 86, 96, 115, 121, 141, 161, 171, 172, 195, 221, 226, 261, 263, 267, 289, 295, 297, 303, 318, 364, 367]}, "(0, ζ, 0)": {"ζ = 0": [0, 0, 0, 101, 101, 108, 125, 143, 169, 178, 180, 199, 228, 250, 256, 267, 269, 292, 296, 300, 305, 324, 358, 371], "ζ = 1/4*": [25, 27, 40, 100, 103, 106, 125, 142, 168, 178, 181, 198, 228, 249, 257, 267, 269, 291, 296, 300, 304, 323, 359, 371], "ζ = 1/2": [49, 51, 76, 98, 100, 106, 124, 141, 165, 176, 180, 197, 228, 241, 259, 265, 268, 290, 296, 301, 302, 321, 361, 370], "ζ = 3/4*": [68, 69, 91, 93, 99, 106, 123, 141, 162, 173, 176, 195, 224, 230, 262, 263, 267, 289, 296, 298, 302, 319, 363, 368], "ζ = 1": [78, 80, 84, 86, 96, 115, 121, 141, 161, 171, 172, 195, 221, 226, 261, 263, 267, 289, 295, 297, 303, 318, 364, 367]}, "(0, 0, ζ)": {"ζ = 0": [0, 0, 0, 101, 101, 108, 125, 143, 169, 178, 180, 199, 228, 250, 256, 267, 269, 292, 296, 300, 305, 324, 358, 371], "ζ = 1/8*": [20, 25, 30, 98, 100, 108, 128, 143, 169, 176, 179, 197, 229, 249, 258, 268, 270, 290, 293, 299, 307, 324, 359, 371], "ζ = 1/4*": [39, 48, 56, 93, 98, 106, 136, 143, 167, 168, 177, 192, 232, 247, 262, 268, 271, 288, 288, 298, 311, 322, 362, 369], "ζ = 3/8*": [57, 68, 76, 85, 93, 102, 145, 148, 158, 165, 176, 184, 236, 244, 269, 269, 271, 282, 287, 295, 314, 320, 364, 368], "ζ = 1/2": [71, 71, 84, 84, 93, 93, 150, 150, 159, 159, 177, 177, 240, 240, 270, 270, 275, 275, 291, 291, 317, 317, 366, 366]}}, "density_of_states": {"bin_width_cm-1": 20, "percent_of_modes": [0, 0, 1, 5, 12, 6, 1, 6, 10, 5, 3, 7, 7, 7, 11, 9, 1, 0, 8]}, "mean_frequency_cm-1": 210, "mean_frequency_by_element_cm-1": {"Lu": 101, "Ni": 190, "Al": 275}, "debye_temperature_of_the_mean_frequency_K": 403, "widest_gap_cm-1": 34, "branch_groups": [{"branches": 6, "range_cm-1": [0, 115], "kinetic_energy_percent": {"Lu": 89}}, {"branches": 16, "range_cm-1": [121, 324], "kinetic_energy_percent": {"Al": 61, "Ni": 35}}, {"branches": 2, "range_cm-1": [358, 375], "kinetic_energy_percent": {"Al": 95}}], "zero_point_energy_meV_per_atom": 39.1, "vibrational_free_energy_meV_per_atom": {"50 K": 39, "100 K": 36, "200 K": 21, "298 K": -4, "600 K": -123, "1000 K": -339}, "vibrational_entropy_J_per_K_mol_atoms": {"50 K": 2.4, "100 K": 8.5, "200 K": 20.2, "298 K": 28.8, "600 K": 45.4, "1000 K": 57.9}, "isochoric_heat_capacity_J_per_K_mol_atoms": {"50 K": 5.2, "100 K": 12.9, "200 K": 20.3, "298 K": 22.6, "600 K": 24.3, "1000 K": 24.7}, "isochoric_specific_heat_at_298_K_J_per_g_K": 0.315, "mean_on_site_force_constant_N_per_m": {"Lu": 122, "Ni": 136, "Al": 127}, "rms_displacement_along_one_axis_at_298_K_Å": {"Lu": 0.075, "Ni": 0.072, "Al": 0.078}, "rms_displacement_along_one_axis_at_0_K_Å": {"Lu": 0.033, "Ni": 0.041, "Al": 0.05}, "rms_displacement_by_axis_at_298_K_Å": {"Lu": {"a": 0.079, "b": 0.07, "c": 0.076}, "Ni": {"a": 0.067, "b": 0.076, "c": 0.072}, "Al": {"a": 0.075, "b": 0.087, "c": 0.07}}}, "structure": {"cell": {"a": 4.014, "b": 9.84, "c": 6.779}, "sites": [["Lu", "4c", 0, 0.0634, 0.25], ["Ni", "4c", 0, 0.786, 0.25], ["Al", "8f", 0, 0.3467, 0.0536]], "relaxed_in": "r²SCAN", "starting_structure": "a calculated one from the Materials Project"}, "ground_state": {"method": "r²SCAN", "program": "dft", "energy_above_hull_meV_per_atom": 0, "magnetic_order": "none"}, "notes_on_the_results": {"notes": ["The zone's boundary is listed only where a wave doubles the cell. The softest mode there has 70% of its kinetic energy on Lu, 17% on Ni and 13% on Al, and moves the atoms mostly along b. Lu moves furthest."]}, "run_times": {"this_property": ["r²SCAN single point, 75 runs: from 15 s (8 atoms, 768 k-points) to 6.9 min (32 atoms, 192 k-points) on 16 vCPUs, summing to 3.6 h.", "phonopy, phonon spectrum and thermal properties from given force constants (8 atoms): 1 s on 4 vCPUs (AMD EPYC).", "phonopy, phonon density of states from given force constants (8 atoms): 1 s on 4 vCPUs (AMD EPYC).", "phonopy, phonon dispersion from given force constants (8 atoms): 2 s on 4 vCPUs (AMD EPYC).", "Together these used 57 vCPU-hours."]}}